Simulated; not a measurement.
{"fragment": "Cl", "formula": "Cl", "covered_by": "F*, 24 in the cell, or 15.7 a nm²", "face": "TaSi₂(10-12)", "about": "Part of a network of reactions for the thermal atomic layer deposition of TaSi2 on itself. The slab was cut from the crystal at rev-vdW-DF2's lattice (a = 4.800, c = 6.586 Å), and is 7.6 Å thick, with its lowest 52% of atoms held and Si outermost. In rev-vdW-DF2 it had the lowest surface energy of 24 endings of 6 low-index faces that aren't polar, each in its smallest cell, at chemical potentials midway between those of the film's equilibria with its two neighbouring solids. In rev-vdW-DF2's tests of this slab with Cl, CO and an adatom, a finer k-mesh than the energies' moved an energy of adsorption by up to 0.009 eV (0.6%), a wider cell (where the site was the same) by 0.01 eV (0.7%), and more held layers by 0.06 eV (3.8%), where the percentages are of those energies' mean size.", "method": "Plane-wave PAW DFT in our DFT code. rev-vdW-DF2 made the structures and vibrations, from starts that learned potentials proposed, and r²SCAN+rVV10, optB88-vdW and RPBE are single points on those structures. optB88-vdW is close kin to rev-vdW-DF2, so their agreement shows little. RPBE has no dispersion, so it binds large fragments too weakly, to the slab and to each other. A star marks what is adsorbed. Energies are electronic, with no zero-point energy unless they say so. PET-MAD ran with D3 dispersion. The slab is Ta27Si60, with its lowest 45 atoms held, in a cell of 1.53 nm² by 22.5 Å, with a dipole correction. Its k-mesh is 2×2 shifted for structures and 3×3 shifted for energies, which are extrapolated from a Gaussian smearing of 0.2 eV. Each energy had a search for lower electronic states. rev-vdW-DF2's also tested for a magnet, and the other methods have spin only where it found one. In a bond or a structure the slab's atoms are marked (s) and the layer's (l), and z is from the slab's highest atom under the layer alone. Atoms count as bonded within 1.22 times the sum of their covalent radii plus 0.1 Å, and hollows of different stacking aren't told apart. Wavenumbers are with the slab held still, so by the reduced mass the stretch of a bond to one of its atoms is too low, by up to about half where that atom is much the lighter. The layer is held still too, so the stretch of a heavy atom's bond to one of its light atoms can be several times too low. The layer's copies are spectators, and whatever the equation names is added to them. Every structure has that same count, which stay whole on the slab but are arranged anew, and its energy is taken against the layer alone, as its own search arranged it, which needn't be the lowest way. What is added can squeeze the spectators into the rest of a small cell, which can cost more than on a wide face at this coverage. Only a metal atom that is added, bare or in a complex, may bond to spectators, and not if one of its ligands is their like. Any other bond to one counts as another species, and so as another step. Whether such a layer would form, or last at a process's temperature, isn't tested here.", "the_layer_alone_in_rev-vdW-DF2": {"copies_by_their_bonds": {"F to 1 Si": 12, "F to 1 Si and 1 Ta": 11, "F to 2 Si": 1}, "it_rebuilds_the_face": "It moves atoms of the slab by up to about 1.8 Å."}, "known_errors": ["Against 9 binding energies of H, O and small molecules on Ru, Rh and Ir, derived from measurements, the mean absolute error was 0.33 eV (29% of the mean size) in rev-vdW-DF2, 0.49 (43%) in r²SCAN+rVV10, 0.33 (29%) in optB88-vdW and 0.29 (25%) in RPBE. In rev-vdW-DF2, all of them were too strong. RPBE's error is mostly that of NH₃ and two alkanes, which it binds too weakly or not at all. In rev-vdW-DF2, 7 differences between them of over 0.2 eV (0.61 on average) were 25% off, and 100% had the right sign. So rev-vdW-DF2 missed our pass mark (0.2 eV and 25%, with differences under 50% off and 85% right in sign). Trends between faces are barely tested. No measured case had a halogen, a precursor or a large ligand, or was on Mo or a compound.", "That check is of clean faces. Among spectators only two values were checked, water's binding among O on Ru and CO's barrier to burning among O on Rh (with 0.44 of a layer, against the measured 0.5), and the mean absolute error was 0.18 eV (20% of the mean size) in rev-vdW-DF2, 0.33 (37%) in r²SCAN+rVV10, 0.18 (21%) in optB88-vdW and 0.27 (30%) in RPBE. These are too few for a pass.", "A lower arrangement may exist. A fragment that is no step's reactant has seldom had such a start.", "Of 161 random states and tops on covered faces, a search twice as long from another seed found one lower by over 0.1 eV for 29 (18%), by 1.12 eV at most, and only a higher one for 25. It found one for 1 of the 2 that had none.", "In 14 random cases with no spin in the narrower cells, VASP's r²SCAN+rVV10 gave the saddles' heights over their two ends within 0.008 eV of this program's on average (1.0% of their mean size), and 0.04 eV at worst."], "search": "The learned potential PET-MAD relaxed 118 starts, and then 128 changes to the lowest. Some were set aside, as one of the slab's atoms left its site (6 starts). Another learned potential relaxed the lowest again. DFT relaxed 3 of the proposed structures.", "reaction": "Cl(g) → Cl*", "its_energy_eV": {"covered": {"rev-vdW-DF2": -2.61, "r²SCAN+rVV10": -2.67, "optB88-vdW": -2.71, "RPBE": -1.88, "range": "0.83 eV, 34% of their mean size (0.10 eV without RPBE)", "signs": "agree"}, "clean": {"rev-vdW-DF2": -3.62, "r²SCAN+rVV10": -3.72, "optB88-vdW": -3.57, "RPBE": -3.11}}, "rise_from_the_clean_face_eV": {"rev-vdW-DF2": 1.02, "r²SCAN+rVV10": 1.06, "optB88-vdW": 0.86, "RPBE": 1.23, "range": "0.37 eV, 35% of their mean size (0.20 eV without RPBE)", "signs": "agree"}, "in_rev-vdW-DF2": {"bonded": "Cl to 1 Si", "bonded_on_the_clean_face": "Cl to 1 Si and 1 Ta", "bonds_to_the_slab_Å": {"Cl1–Si(s)": [2.1]}, "bader_charge_e": -0.68, "work_function_eV": {"the_layer_alone": 6.25, "with_it": 6.29}, "to_the_nearest_spectators_Å": ["Cl1–F(l) 2.84", "Cl1–F(l) 2.95", "Cl1–F(l) 3.23"], "structure_Å": "Cl1 0.00 0.00 0.84; Si(s) 1.15 0.80 -0.72; F(l) 2.58 0.90 0.03; F(l) -1.38 2.23 -0.50; F(l) -2.11 -2.03 -0.53"}, "notes_on_the_results": {"doubts": ["Cl*, with the layer, moves an atom of the slab by about 1.98 Å, so it doesn't simply lie on the face as that was cut."]}, "run_times": ["a search for a fragment's layers with the learned potential PET-MAD (123 atoms): 4,101 s on 16 vCPUs (AMD EPYC).", "anneals by molecular dynamics, and relaxations with a learned potential, and not DFT (111 atoms): 147 s on one shared H100.", "relaxations with a learned potential, and not DFT, 2 runs (111 to 112 atoms): 1 to 2 s each on one shared H100.", "rev-vdW-DF2 relaxation of a slab in our DFT code, 8 runs (111 to 112 atoms): 88 to 297 s each on 16 vCPUs (AMD EPYC, Intel Xeon).", "rev-vdW-DF2 single point on a slab in our DFT code, with a search for lower electronic states, 5 runs (111 to 112 atoms): 29 to 631 s each on 16 vCPUs (AMD EPYC, Intel Xeon).", "a search for a fragment's poses with the learned potential PET-MAD (88 atoms): 91 s on 16 vCPUs (AMD EPYC).", "a search for a fragment's poses among spectators with the learned potential PET-MAD (112 atoms): 1,298 s on 16 vCPUs (Intel Xeon).", "r²SCAN+rVV10 single point on a slab in our DFT code, with a search for lower electronic states, 3 runs (111 to 112 atoms): 211 to 515 s each on 16 vCPUs (AMD EPYC, Intel Xeon).", "optB88-vdW single point on a slab in our DFT code, with a search for lower electronic states, 3 runs (111 to 112 atoms): 57 to 150 s each on 16 vCPUs (AMD EPYC, Intel Xeon).", "RPBE single point on a slab in our DFT code, with a search for lower electronic states, 3 runs (111 to 112 atoms): 49 to 115 s each on 16 vCPUs (AMD EPYC, Intel Xeon).", "rev-vdW-DF2 force constants of an adsorbate by finite differences in our DFT code (112 atoms): 156 s on 16 vCPUs (AMD EPYC)."]}